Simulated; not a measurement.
{"material": "ZrO2 with Cd on 3.12% of the cation sites and compensating vacancies on 1.56% of the O sites, stress-free", "series": ["ZrO2 with 1 X on cation sites and 1 anion vacancy, in a cell of 32 formula units, stress-free: the element X changes", "Fluorite oxides with 1 Cd on cation sites and 1 anion vacancy, in a cell of 32 formula units, stress-free: the host changes", "ZrO2 with n Cd on cation sites and n anion vacancies, in a cell of 32 formula units, stress-free: the number n changes"], "method": "Plane-wave PAW DFT in our DFT code, with static nuclei, in a neutral periodic cell of 32 formula units, Zr31CdO63. Structures were searched with the learned potential PET-MAD, which also proposed the steps, and relaxed on r²SCAN+rVV10's forces at the k-point (¼, ¼, ¼). Values in r²SCAN, PBEsol and LDA are each relaxed again in that functional, on its own lattice, and HSE06's are single points on the r²SCAN+rVV10 structures. Energies, gaps and charges are taken on four k-points that include Γ, after a search for lower electronic states, which also tries spin in the main method, and in the others if the gap is narrow. A gap is between the last filled and the first empty level there, a defect's included. The smooth cutoff is centred at 570 eV, or 510 eV in HSE06. The cell's edges are free and its angles held, but for the monoclinic phase's own. The polar phase's long axis is a, its polar and spacer layers alternate along b, and its polar axis is c. Space groups are those of the pure oxides. Each phase was tested for a plateau by relaxing its atoms further, towards 0.001 eV/Å, and then its cell if they moved, and any fall of over 0.5 meV per formula unit was kept. The cations are in one fixed quasi-random arrangement. Coordinations are Hoppe's effective ones, with their weighted bond lengths. PET-MAD tried each compensating vacancy or guest anion on each site in turn, separately in each stress-free phase. The search for the tetragonal phase leans against forms in which Hf and Zr lose their eighth bond, and of two searches for a sevenfold phase, one that keeps it whole is preferred to one that half collapses. Two cells' levels are lined up by the mean electrostatic potential at their O atoms. There is no vibrational, surface or interface energy.", "known_errors": ["The checks against measurements give mean differences, for r²SCAN+rVV10 unless another method is named. Our marks were set beforehand. A value's is in brackets, and changes between compositions or stresses have to be within 50% of their size, with 80% going the right way.", "The polar phase's lattice constants, against measured ones of HfO2 with Ce, Y or Zr and of ZrO2: 0.6% off on 16 values (mark 1%). This met our marks.", "The HSE06 gap, against a film of Hf0.5Zr0.5O2: 6% too high on 1 value (mark 10%). This met our marks.", "The tetragonal phase's energy over the monoclinic's at 0 K, against the heats of that change in hot HfO2 and ZrO2: 28% too high on 2 values (mark 30%); the change is 98% off. This missed our marks.", "Whether the dopants with which one lab found a high remanent polarisation (Y, La, Sr, Ba, Nd, Sm and Er) favour polar over monoclinic HfO2, at 6.25%, more than those with a low one (Al, Ga, In, Mg, Co and Ni): 42 of 42 pairs go the right way. This met our marks. The order within either group wasn't tested.", "Which way HfO2's phases move with more Y, Sr, Ba, Mg or Ce, against experiment: 5 of 6 go the right way. This met our marks. The wrong one is Mg's.", "Other dopants weren't checked, nor the effects of vacancies or strain.", "VASP's r²SCAN+rVV10 differs by 6% on 23 energies (of 36 meV per formula unit on average).", "In undoped crystals, on 33 energies (of 47 meV per formula unit on average), the differences from the RPA are 6% for r²SCAN+rVV10, 33% for r²SCAN, 13% for PBEsol, 35% for LDA and 50% for HSE06.", "A doped cell's stress-free phases are searched twice, the second time harder. So a lower form may remain.", "Another quasi-random arrangement of the dopants changed 84 energies between phases by 24% on average, and 28 meV per formula unit at most."], "energy_over_the_polar_phase_meV_per_formula_unit": {"monoclinic (P2₁/c)": {"r²SCAN+rVV10": -32.7, "r²SCAN": -48.8, "PBEsol": -50.5, "LDA": -37.5, "HSE06": -61.7, "methods_agree_on_the_sign": "yes"}, "antipolar orthorhombic (Pbca)": {"r²SCAN+rVV10": -12.2, "r²SCAN": -8.8, "PBEsol": -9.6, "LDA": -11.2, "HSE06": -6.6, "methods_agree_on_the_sign": "yes"}, "tetragonal (P4₂/nmc)": {"r²SCAN+rVV10": 17.0, "r²SCAN": 21.5, "PBEsol": 17.1, "LDA": 0.5, "HSE06": 22.4, "methods_agree_on_the_sign": "too close to tell"}}, "lowest_of_these": {"r²SCAN+rVV10": "monoclinic", "r²SCAN": "monoclinic", "PBEsol": "monoclinic", "LDA": "monoclinic", "HSE06": "monoclinic"}, "changes": {"from": "ZrO2, stress-free", "the monoclinic (P2₁/c) phase's energy over the polar phase's, in meV per formula unit": {"r²SCAN+rVV10": 1.5, "r²SCAN": 1.6, "PBEsol": 2.2, "LDA": 2.0, "HSE06": 1.0, "methods_agree_on_the_sign": "too close to tell"}, "the antipolar orthorhombic (Pbca) phase's energy over the polar phase's, in meV per formula unit": {"r²SCAN+rVV10": 1.6, "r²SCAN": 1.2, "PBEsol": 1.6, "LDA": 2.0, "HSE06": 0.8, "methods_agree_on_the_sign": "too close to tell"}, "the tetragonal (P4₂/nmc) phase's energy over the polar phase's, in meV per formula unit": {"r²SCAN+rVV10": -9.8, "r²SCAN": -8.9, "PBEsol": -8.9, "LDA": -9.6, "HSE06": -9.3, "methods_agree_on_the_sign": "yes"}, "the polar phase's gap, in eV": {"r²SCAN+rVV10": -0.85, "r²SCAN": -0.78, "PBEsol": -0.72, "LDA": -0.79, "HSE06": -0.89, "methods_agree_on_the_sign": "yes"}, "the polar phase's last filled and first empty levels, in eV": {"HSE06": [0.1, -0.79]}}, "phases": {"polar orthorhombic (Pca2₁)": {"search": "PET-MAD relaxed 91 starts, of which 91 kept this phase, and r²SCAN+rVV10 refined 7.", "r²SCAN+rVV10": {"a_b_c_A": [5.271, 5.061, 5.101], "volume_per_cation_site_A3": 34.02, "by_element": {"Cd": {"coordination": 5.7, "bond_A": 2.277, "bader_charge_e": 1.33}, "Zr": {"coordination": 6.7, "bond_A": 2.143, "bader_charge_e": 2.69}, "O": {"coordination": 3.4, "bond_A": 2.144, "bader_charge_e": -1.34}}, "mean_anion_shifts_from_fluorite_A": {"tetragonal_along_a": 0.348, "polar_along_c": 0.28, "antipolar_along_c": 0.274}, "rms_shift_from_the_pure_phase_A": 0.08}, "r²SCAN": {"a_b_c_A": [5.287, 5.073, 5.116]}, "PBEsol": {"a_b_c_A": [5.257, 5.051, 5.089]}, "LDA": {"a_b_c_A": [5.213, 5.017, 5.049]}, "gap_eV": {"r²SCAN+rVV10": 3.55, "r²SCAN": 3.62, "PBEsol": 3.15, "LDA": 3.11, "HSE06": 4.63}, "lowest_sites_found": [{"what": "anion vacancy", "bonded_sites": ["Cd", "Zr", "Zr"], "nearest_dopant_A": 2.0}]}, "monoclinic (P2₁/c)": {"search": "PET-MAD relaxed 91 starts, of which 91 kept this phase, and r²SCAN+rVV10 refined 6.", "r²SCAN+rVV10": {"a_b_c_A": [5.304, 5.138, 5.231], "angles_deg": [90.0, 90.0, 99.3], "volume_per_cation_site_A3": 35.17, "by_element": {"Cd": {"coordination": 5.7, "bond_A": 2.256, "bader_charge_e": 1.33}, "Zr": {"coordination": 6.6, "bond_A": 2.139, "bader_charge_e": 2.68}, "O": {"coordination": 3.4, "bond_A": 2.142, "bader_charge_e": -1.34}}}, "r²SCAN": {"a_b_c_A": [5.338, 5.161, 5.227], "angles_deg": [90.0, 90.0, 99.5]}, "PBEsol": {"a_b_c_A": [5.307, 5.137, 5.212], "angles_deg": [90.0, 90.0, 99.7]}, "LDA": {"a_b_c_A": [5.254, 5.094, 5.18], "angles_deg": [90.0, 90.0, 99.6]}, "gap_eV": {"r²SCAN+rVV10": 3.93, "r²SCAN": 4.01, "PBEsol": 3.5, "LDA": 3.48, "HSE06": 5.02}, "last_filled_and_first_empty_levels'_shifts_from_the_polar_phase_eV": {"HSE06": [-0.09, 0.3]}, "lowest_sites_found": [{"what": "anion vacancy", "bonded_sites": ["Cd", "Zr", "Zr"], "nearest_dopant_A": 2.1}]}, "antipolar orthorhombic (Pbca)": {"search": "PET-MAD relaxed 91 starts, of which 91 kept this phase, and r²SCAN+rVV10 refined 8.", "r²SCAN+rVV10": {"a_b_c_A": [5.263, 5.033, 5.103], "volume_per_cation_site_A3": 33.79, "by_element": {"Cd": {"coordination": 5.8, "bond_A": 2.284, "bader_charge_e": 1.33}, "Zr": {"coordination": 6.7, "bond_A": 2.146, "bader_charge_e": 2.69}, "O": {"coordination": 3.4, "bond_A": 2.146, "bader_charge_e": -1.34}}}, "r²SCAN": {"a_b_c_A": [5.273, 5.046, 5.117]}, "PBEsol": {"a_b_c_A": [5.251, 5.023, 5.091]}, "LDA": {"a_b_c_A": [5.213, 4.987, 5.05]}, "gap_eV": {"r²SCAN+rVV10": 3.68, "r²SCAN": 3.77, "PBEsol": 3.27, "LDA": 3.23, "HSE06": 4.77}, "last_filled_and_first_empty_levels'_shifts_from_the_polar_phase_eV": {"HSE06": [-0.11, 0.02]}, "lowest_sites_found": [{"what": "anion vacancy", "bonded_sites": ["Cd", "Zr", "Zr"], "nearest_dopant_A": 2.0}]}, "tetragonal (P4₂/nmc)": {"search": "PET-MAD relaxed 91 starts, of which 91 kept this phase, and r²SCAN+rVV10 refined 10.", "r²SCAN+rVV10": {"a_b_c_A": [5.194, 5.089, 5.089], "volume_per_cation_site_A3": 33.62, "by_element": {"Cd": {"coordination": 6.3, "bond_A": 2.298, "bader_charge_e": 1.35}, "Zr": {"coordination": 6.7, "bond_A": 2.154, "bader_charge_e": 2.69}, "O": {"coordination": 3.4, "bond_A": 2.157, "bader_charge_e": -1.35}}, "rms_shift_from_the_pure_phase_A": 0.1, "share_of_Hf_and_Zr_with_eight_bonds_of_those_that_vacancies_allow": 1}, "r²SCAN": {"a_b_c_A": [5.219, 5.1, 5.1]}, "PBEsol": {"a_b_c_A": [5.174, 5.076, 5.076]}, "LDA": {"a_b_c_A": [5.108, 5.038, 5.038]}, "gap_eV": {"r²SCAN+rVV10": 4.03, "r²SCAN": 4.06, "PBEsol": 3.56, "LDA": 3.57, "HSE06": 5.14}, "last_filled_and_first_empty_levels'_shifts_from_the_polar_phase_eV": {"HSE06": [-0.05, 0.45]}, "lowest_sites_found": [{"what": "anion vacancy", "bonded_sites": ["Cd", "Zr", "Zr", "Zr"], "nearest_dopant_A": 2.1}]}, "non-polar orthorhombic (Pbcn)": {"search": "PET-MAD relaxed 155 starts, of which 64 kept this phase, and r²SCAN+rVV10 refined 10.", "not_found": "In r²SCAN+rVV10 it relaxed to a structure nearer to the polar phase. It ended 0.08 Å rms from the pure polar phase, with 0 atoms over 0.7 Å from its sites, and 5% of the way to the antipolar phase. That end lies at +0.0 meV per formula unit from the polar phase."}}, "r²SCAN+rVV10_structure_of_the_polar_phase": {"cell_A": [[10.542, 0.0, 0.0], [0.0, 10.122, 0.0], [0.0, 0.0, 10.202]], "fractional_positions": {"Cd": "0.0146 0.0072 0.0054", "Zr": "0.0169 0.0088 0.4970; 0.9864 0.2401 0.2468; 0.9866 0.2403 0.7504; 0.0151 0.5123 0.0022; 0.0172 0.5046 0.4969; 0.9849 0.7415 0.2535; 0.9914 0.7348 0.7340; 0.2336 0.0108 0.2501; 0.2317 0.0106 0.7509; 0.2640 0.2404 0.9983; 0.2660 0.2408 0.4995; 0.2348 0.5098 0.2486; 0.2352 0.5064 0.7519; 0.2652 0.7444 0.9992; 0.2681 0.7437 0.5004; 0.5165 0.0108 0.9989; 0.5172 0.0100 0.4993; 0.4839 0.2421 0.2497; 0.4850 0.2405 0.7485; 0.5106 0.5054 0.0015; 0.5162 0.5083 0.5020; 0.4827 0.7425 0.2516; 0.4843 0.7429 0.7501; 0.7368 0.0125 0.2462; 0.7377 0.0108 0.7473; 0.7667 0.2418 0.9990; 0.7676 0.2415 0.4995; 0.7352 0.5051 0.2533; 0.7357 0.5086 0.7544; 0.7481 0.7381 0.0118; 0.7640 0.7426 0.5017", "O": "0.1390 0.1525 0.1315; 0.1171 0.1463 0.3768; 0.1339 0.1424 0.6230; 0.1266 0.1580 0.8693; 0.0654 0.4145 0.1808; 0.1849 0.4094 0.4288; 0.0685 0.4095 0.6782; 0.1853 0.4161 0.9349; 0.1327 0.6492 0.1246; 0.1171 0.6438 0.3759; 0.1360 0.6426 0.6231; 0.1110 0.6455 0.8729; 0.0687 0.9100 0.2032; 0.1881 0.9131 0.4371; 0.0651 0.9099 0.6800; 0.1756 0.9012 0.9216; 0.3859 0.1065 0.1240; 0.3675 0.1070 0.3752; 0.3849 0.1063 0.6248; 0.3685 0.1033 0.8751; 0.3192 0.3436 0.1804; 0.4351 0.3404 0.4322; 0.3178 0.3407 0.6804; 0.4337 0.3395 0.9279; 0.3830 0.6072 0.1264; 0.3663 0.6068 0.3760; 0.3856 0.6064 0.6264; 0.3632 0.6082 0.8761; 0.3192 0.8435 0.1777; 0.4351 0.8419 0.4290; 0.3179 0.8409 0.6809; 0.4357 0.8420 0.9300; 0.6327 0.1453 0.1239; 0.6179 0.1437 0.3736; 0.6346 0.1453 0.6238; 0.6163 0.1440 0.8744; 0.5671 0.4087 0.1806; 0.6836 0.4091 0.4311; 0.5692 0.4111 0.6835; 0.6852 0.4151 0.9333; 0.6291 0.6404 0.1313; 0.6152 0.6446 0.3789; 0.6369 0.6438 0.6301; 0.6100 0.6428 0.8800; 0.5735 0.9045 0.1735; 0.6855 0.9094 0.4274; 0.5694 0.9092 0.6781; 0.6961 0.9102 0.9283; 0.8778 0.1125 0.1268; 0.8682 0.1052 0.3746; 0.8854 0.1071 0.6229; 0.8632 0.1132 0.8703; 0.8180 0.3427 0.1789; 0.9334 0.3403 0.4273; 0.8167 0.3430 0.6782; 0.9299 0.3522 0.9235; 0.8795 0.6068 0.1255; 0.8648 0.6066 0.3769; 0.8857 0.6020 0.6253; 0.8666 0.6420 0.8783; 0.8239 0.8452 0.1700; 0.9345 0.8363 0.4365; 0.8220 0.8414 0.6835"}}, "run_times": ["one phase's search with PET-MAD, and its r²SCAN+rVV10 relaxations in our DFT code, 10 runs (95 atoms): 280 to 2,536 s each on 8 vCPUs (AMD EPYC, Intel Xeon).", "tighter r²SCAN+rVV10 relaxations of the phases in our DFT code, 4 runs (95 atoms): 65 to 82 s each on 8 vCPUs (AMD EPYC, Intel Xeon).", "r²SCAN+rVV10 single points in our DFT code, with a search for lower electronic states and Bader charges (95 atoms): 631 s on 16 vCPUs (AMD EPYC).", "the phases, bands and saddle relaxed again in r²SCAN, in our DFT code, with steps from PET-MAD (95 atoms): 1,373 s on 8 vCPUs (AMD EPYC).", "tighter r²SCAN relaxations of the phases in our DFT code (95 atoms): 207 s on 8 vCPUs (Intel Xeon).", "r²SCAN single points in our DFT code, with a search for lower electronic states (95 atoms): 334 s on 16 vCPUs (Intel Xeon).", "the phases, bands and saddle relaxed again in PBEsol, in our DFT code, with steps from PET-MAD (95 atoms): 1,065 s on 8 vCPUs (AMD EPYC).", "tighter PBEsol relaxations of the phases in our DFT code (95 atoms): 194 s on 8 vCPUs (Intel Xeon).", "PBEsol single points in our DFT code, with a search for lower electronic states (95 atoms): 64 s on 16 vCPUs (AMD EPYC).", "the phases, bands and saddle relaxed again in LDA, in our DFT code, with steps from PET-MAD (95 atoms): 1,401 s on 8 vCPUs (AMD EPYC).", "tighter LDA relaxations of the phases in our DFT code (95 atoms): 93 s on 8 vCPUs (AMD EPYC).", "LDA single points in our DFT code, with a search for lower electronic states (95 atoms): 58 s on 16 vCPUs (AMD EPYC).", "HSE06 single points in our DFT code, with a search for lower electronic states (95 atoms): 51 s on one H200."]}